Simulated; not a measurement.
{"series": "A molecule breaks one of a surface atom's bonds (the proton's relay: none; the surface: α-quartz SiO₂(0001) with 9.7 F per nm²; the site: 1; the bond: to *O (a back bond); the atom's end groups: F₃; the atom's bonds to the solid: 1; the earlier steps: 1 × HF)", "what_changes": "the etchant", "about": "These values are gathered from the members' own records, and the series may have further members that aren't given here. A pair of members is compared in the methods that have both. The methods disagree on it if two put it in opposite orders, each by more than any stated margin, and it's otherwise too close to tell if one is within that margin. Signs are counted likewise. A percentage is null where the mean size is within the margin. Agreement between methods doesn't show that they're right.", "quantities": [{"quantity": "the barrier from the lowest earlier minimum on the surface to the saddle, in eV", "methods_and_checks": [{"for": ["CF₄", "CH₃F", "COF₂", "ClF₃", "FNO", "HCl", "HF", "H₂O"], "about": "Plane-wave PAW DFT on slabs in VASP 6.6.1, with no zero-point terms. A learned potential proposed the structures, r²SCAN+rVV10 converged them, and any other method is a single point on those. Where 17 saddles from the same search were set against experiments, mostly for small molecules on silicon and metals, r²SCAN+rVV10's energy from the gas was off by 0.38 eV on average (70% of their mean size), and too low in 16. Against seven measured activation energies of eliminations from silanes, halodisilanes and germanes in the gas, r²SCAN+rVV10 with zero-point terms was off by 0.18 eV on average (8%), and missed our mark on the changes between like reactions (0.28 eV off, or about 100% of their mean size). On those molecules ωB97M-V (7%) and CCSD(T) (5%) met our marks. The highest step of one atom's removal didn't predict the measured activation energies of eight whole etches of Si and SiO₂, and missed our mark. Three of those, all by halogens or their atoms, had a stage for which no path to a stable product was found, and the other five were off by 0.8 eV on average (about 80%). These checks, and any counts of repeated searches, are from calculations in our DFT code, another code. The quickest 26 of 28 steps that were searched afresh in both codes had the same sort of outcome, though in one a search found only a part of the path. Their r²SCAN+rVV10 barriers and other energies differed by a mean 0.018 eV (under 2%), and by at most 0.05 eV but for two reaction energies (0.13 and 0.28 eV), whose searches probably found different products. The other 2 weren't compared. RPBE has no dispersion term, so can put a state that dispersion binds, as it does a large adsorbed molecule, far too high. The methods' agreement is therefore also counted without it. A value “on a cluster” is a hybrid's on the slab, corrected to the named method on a cluster that is cut from it, and so isn't independent of that hybrid's."}, {"for": ["CHF₃"], "about": "Plane-wave PAW DFT on slabs in VASP 6.6.1, with no zero-point terms. A learned potential proposed the structures, r²SCAN+rVV10 converged them, and any other method is a single point on those. Where 17 saddles from the same search were set against experiments, mostly for small molecules on silicon and metals, r²SCAN+rVV10's energy from the gas was off by 0.38 eV on average (70% of their mean size), and too low in 16. Against seven measured activation energies of eliminations from silanes, halodisilanes and germanes in the gas, r²SCAN+rVV10 with zero-point terms was off by 0.18 eV on average (8%), and missed our mark on the changes between like reactions (0.28 eV off, or about 100% of their mean size). On those molecules ωB97M-V (7%) and CCSD(T) (5%) met our marks. The highest step of one atom's removal didn't predict the measured activation energies of eight whole etches of Si and SiO₂, and missed our mark. Three of those, all by halogens or their atoms, had a stage for which no path to a stable product was found, and the other five were off by 0.8 eV on average (about 80%). These checks, and any counts of repeated searches, are from calculations in our DFT code, another code. The quickest 26 of 28 steps that were searched afresh in both codes had the same sort of outcome, though in one a search found only a part of the path. Their r²SCAN+rVV10 barriers and other energies differed by a mean 0.018 eV (under 2%), and by at most 0.05 eV but for two reaction energies (0.13 and 0.28 eV), whose searches probably found different products. The other 2 weren't compared. RPBE has no dispersion term, so can put a state that dispersion binds, as it does a large adsorbed molecule, far too high. The methods' agreement is therefore also counted without it."}], "members": [{"member": "CF₄", "note": "Its own record lists a doubt.", "r²SCAN+rVV10": 4.13, "HSE06-D3(BJ)": 4.66, "rev-vdW-DF2": 4.28, "RPBE": 5.42, "ωB97M-V on a cluster": 4.43}, {"member": "CHF₃", "note": "No path was found."}, {"member": "CH₃F", "note": "Only a later part of the step has a saddle."}, {"member": "COF₂", "note": "Its own record lists a doubt.", "r²SCAN+rVV10": 2.46, "HSE06-D3(BJ)": 2.78, "rev-vdW-DF2": 2.6, "RPBE": 3.65, "ωB97M-V on a cluster": 2.66}, {"member": "ClF₃", "note": "Its own record lists a doubt. Its path starts after some of the surface's atoms have changed their bonds, whose barrier wasn't calculated.", "r²SCAN+rVV10": 1.59, "HSE06-D3(BJ)": 1.92, "rev-vdW-DF2": 1.65, "RPBE": 2.54, "ωB97M-V on a cluster": 1.85}, {"member": "FNO", "note": "Its own record lists a doubt.", "r²SCAN+rVV10": 0.97, "CCSD(T) on a cluster": 1.09, "HSE06-D3(BJ)": 1.22, "rev-vdW-DF2": 1.1, "RPBE": 1.76, "ωB97M-V on a cluster": 1.09}, {"member": "HCl", "note": "Its own record lists a doubt.", "r²SCAN+rVV10": 1.54, "CCSD(T) on a cluster": 1.93, "HSE06-D3(BJ)": 1.69, "rev-vdW-DF2": 1.54, "RPBE": 2.09, "ωB97M-V on a cluster": 1.78}, {"member": "HF", "note": "Its own record lists a doubt.", "r²SCAN+rVV10": 1.08, "CCSD(T) on a cluster": 1.35, "HSE06-D3(BJ)": 1.21, "rev-vdW-DF2": 1.04, "RPBE": 1.32, "ωB97M-V on a cluster": 1.21}, {"member": "H₂O", "note": "Its own record lists a doubt.", "r²SCAN+rVV10": 1.11, "CCSD(T) on a cluster": 1.35, "HSE06-D3(BJ)": 1.17, "rev-vdW-DF2": 1.05, "RPBE": 1.37, "ωB97M-V on a cluster": 1.21}], "agreement": {"margin": 0.03, "all methods but RPBE and ωB97M-V on a cluster and CCSD(T) on a cluster": {"on_each_member's_sign": {"agree": 7, "disagree": 0}, "on_each_pair's_order": {"agree": 18, "disagree": 2, "too_close_to_tell": 1}}, "all methods": {"on_each_member's_sign": {"agree": 7, "disagree": 0}, "on_each_pair's_order": {"agree": 18, "disagree": 3}}, "HSE06-D3(BJ) against r²SCAN+rVV10": {"on_each_member's_sign": {"agree": 7, "disagree": 0}, "on_each_pair's_order": {"agree": 18, "disagree": 1, "too_close_to_tell": 2}, "mean_difference": 0.253, "mean_absolute_difference_as_percent_of_the_mean_size": 13.7, "mean_absolute_difference_in_changes_between_members_as_percent_of_their_mean_size": 15.6}, "rev-vdW-DF2 against r²SCAN+rVV10": {"on_each_member's_sign": {"agree": 7, "disagree": 0}, "on_each_pair's_order": {"agree": 18, "disagree": 2, "too_close_to_tell": 1}, "mean_difference": 0.0543, "mean_absolute_difference_as_percent_of_the_mean_size": 4.5, "mean_absolute_difference_in_changes_between_members_as_percent_of_their_mean_size": 8.8}, "RPBE against r²SCAN+rVV10": {"on_each_member's_sign": {"agree": 7, "disagree": 0}, "on_each_pair's_order": {"agree": 18, "disagree": 2, "too_close_to_tell": 1}, "mean_difference": 0.753, "mean_absolute_difference_as_percent_of_the_mean_size": 40.9, "mean_absolute_difference_in_changes_between_members_as_percent_of_their_mean_size": 42.5}, "ωB97M-V on a cluster against r²SCAN+rVV10": {"on_each_member's_sign": {"agree": 7, "disagree": 0}, "on_each_pair's_order": {"agree": 20, "disagree": 0, "too_close_to_tell": 1}, "mean_difference": 0.193, "mean_absolute_difference_as_percent_of_the_mean_size": 10.5, "mean_absolute_difference_in_changes_between_members_as_percent_of_their_mean_size": 7.8}, "CCSD(T) on a cluster against r²SCAN+rVV10": {"on_each_member's_sign": {"agree": 4, "disagree": 0}, "on_each_pair's_order": {"agree": 5, "disagree": 0, "too_close_to_tell": 1}, "mean_difference": 0.255, "mean_absolute_difference_as_percent_of_the_mean_size": 21.7, "mean_absolute_difference_in_changes_between_members_as_percent_of_their_mean_size": 48.3}}}, {"quantity": "the largest rise on the whole way from the reactants to the products, any desorption included, in eV", "methods_and_checks": [{"for": ["CF₄", "CH₃F", "COF₂", "ClF₃", "FNO", "HCl", "HF", "H₂O"], "about": "Plane-wave PAW DFT on slabs in VASP 6.6.1, with no zero-point terms. A learned potential proposed the structures, r²SCAN+rVV10 converged them, and any other method is a single point on those. Where 17 saddles from the same search were set against experiments, mostly for small molecules on silicon and metals, r²SCAN+rVV10's energy from the gas was off by 0.38 eV on average (70% of their mean size), and too low in 16. Against seven measured activation energies of eliminations from silanes, halodisilanes and germanes in the gas, r²SCAN+rVV10 with zero-point terms was off by 0.18 eV on average (8%), and missed our mark on the changes between like reactions (0.28 eV off, or about 100% of their mean size). On those molecules ωB97M-V (7%) and CCSD(T) (5%) met our marks. The highest step of one atom's removal didn't predict the measured activation energies of eight whole etches of Si and SiO₂, and missed our mark. Three of those, all by halogens or their atoms, had a stage for which no path to a stable product was found, and the other five were off by 0.8 eV on average (about 80%). These checks, and any counts of repeated searches, are from calculations in our DFT code, another code. The quickest 26 of 28 steps that were searched afresh in both codes had the same sort of outcome, though in one a search found only a part of the path. Their r²SCAN+rVV10 barriers and other energies differed by a mean 0.018 eV (under 2%), and by at most 0.05 eV but for two reaction energies (0.13 and 0.28 eV), whose searches probably found different products. The other 2 weren't compared. RPBE has no dispersion term, so can put a state that dispersion binds, as it does a large adsorbed molecule, far too high. The methods' agreement is therefore also counted without it. A value “on a cluster” is a hybrid's on the slab, corrected to the named method on a cluster that is cut from it, and so isn't independent of that hybrid's."}, {"for": ["CHF₃"], "about": "Plane-wave PAW DFT on slabs in VASP 6.6.1, with no zero-point terms. A learned potential proposed the structures, r²SCAN+rVV10 converged them, and any other method is a single point on those. Where 17 saddles from the same search were set against experiments, mostly for small molecules on silicon and metals, r²SCAN+rVV10's energy from the gas was off by 0.38 eV on average (70% of their mean size), and too low in 16. Against seven measured activation energies of eliminations from silanes, halodisilanes and germanes in the gas, r²SCAN+rVV10 with zero-point terms was off by 0.18 eV on average (8%), and missed our mark on the changes between like reactions (0.28 eV off, or about 100% of their mean size). On those molecules ωB97M-V (7%) and CCSD(T) (5%) met our marks. The highest step of one atom's removal didn't predict the measured activation energies of eight whole etches of Si and SiO₂, and missed our mark. Three of those, all by halogens or their atoms, had a stage for which no path to a stable product was found, and the other five were off by 0.8 eV on average (about 80%). These checks, and any counts of repeated searches, are from calculations in our DFT code, another code. The quickest 26 of 28 steps that were searched afresh in both codes had the same sort of outcome, though in one a search found only a part of the path. Their r²SCAN+rVV10 barriers and other energies differed by a mean 0.018 eV (under 2%), and by at most 0.05 eV but for two reaction energies (0.13 and 0.28 eV), whose searches probably found different products. The other 2 weren't compared. RPBE has no dispersion term, so can put a state that dispersion binds, as it does a large adsorbed molecule, far too high. The methods' agreement is therefore also counted without it."}], "members": [{"member": "CF₄", "note": "Its own record lists a doubt.", "r²SCAN+rVV10": 4.13, "HSE06-D3(BJ)": 4.66, "rev-vdW-DF2": 4.28, "RPBE": 5.54, "ωB97M-V on a cluster": 4.43}, {"member": "CHF₃", "note": "No path was found."}, {"member": "CH₃F", "note": "Only a later part of the step has a saddle."}, {"member": "COF₂", "note": "Its own record lists a doubt.", "r²SCAN+rVV10": 2.46, "HSE06-D3(BJ)": 2.78, "rev-vdW-DF2": 2.6, "RPBE": 3.76, "ωB97M-V on a cluster": 2.66}, {"member": "ClF₃", "note": "Its own record lists a doubt. Its path starts after some of the surface's atoms have changed their bonds, whose barrier wasn't calculated.", "r²SCAN+rVV10": 1.59, "HSE06-D3(BJ)": 1.92, "rev-vdW-DF2": 1.65, "RPBE": 2.74, "ωB97M-V on a cluster": 1.85}, {"member": "FNO", "note": "Its own record lists a doubt.", "r²SCAN+rVV10": 0.97, "CCSD(T) on a cluster": 1.09, "HSE06-D3(BJ)": 1.22, "rev-vdW-DF2": 1.1, "RPBE": 1.85, "ωB97M-V on a cluster": 1.09}, {"member": "HCl", "note": "Its own record lists a doubt.", "r²SCAN+rVV10": 1.54, "CCSD(T) on a cluster": 1.93, "HSE06-D3(BJ)": 1.69, "rev-vdW-DF2": 1.54, "RPBE": 2.17, "ωB97M-V on a cluster": 1.78}, {"member": "HF", "note": "Its own record lists a doubt.", "r²SCAN+rVV10": 1.08, "CCSD(T) on a cluster": 1.35, "HSE06-D3(BJ)": 1.21, "rev-vdW-DF2": 1.04, "RPBE": 1.32, "ωB97M-V on a cluster": 1.21}, {"member": "H₂O", "note": "Its own record lists a doubt.", "r²SCAN+rVV10": 1.11, "CCSD(T) on a cluster": 1.35, "HSE06-D3(BJ)": 1.17, "rev-vdW-DF2": 1.05, "RPBE": 1.37, "ωB97M-V on a cluster": 1.21}], "agreement": {"margin": 0.03, "all methods but RPBE and ωB97M-V on a cluster and CCSD(T) on a cluster": {"on_each_member's_sign": {"agree": 7, "disagree": 0}, "on_each_pair's_order": {"agree": 18, "disagree": 2, "too_close_to_tell": 1}}, "all methods": {"on_each_member's_sign": {"agree": 7, "disagree": 0}, "on_each_pair's_order": {"agree": 18, "disagree": 3}}, "HSE06-D3(BJ) against r²SCAN+rVV10": {"on_each_member's_sign": {"agree": 7, "disagree": 0}, "on_each_pair's_order": {"agree": 18, "disagree": 1, "too_close_to_tell": 2}, "mean_difference": 0.253, "mean_absolute_difference_as_percent_of_the_mean_size": 13.7, "mean_absolute_difference_in_changes_between_members_as_percent_of_their_mean_size": 15.6}, "rev-vdW-DF2 against r²SCAN+rVV10": {"on_each_member's_sign": {"agree": 7, "disagree": 0}, "on_each_pair's_order": {"agree": 18, "disagree": 2, "too_close_to_tell": 1}, "mean_difference": 0.0543, "mean_absolute_difference_as_percent_of_the_mean_size": 4.5, "mean_absolute_difference_in_changes_between_members_as_percent_of_their_mean_size": 8.8}, "RPBE against r²SCAN+rVV10": {"on_each_member's_sign": {"agree": 7, "disagree": 0}, "on_each_pair's_order": {"agree": 18, "disagree": 2, "too_close_to_tell": 1}, "mean_difference": 0.839, "mean_absolute_difference_as_percent_of_the_mean_size": 45.6, "mean_absolute_difference_in_changes_between_members_as_percent_of_their_mean_size": 48.0}, "ωB97M-V on a cluster against r²SCAN+rVV10": {"on_each_member's_sign": {"agree": 7, "disagree": 0}, "on_each_pair's_order": {"agree": 20, "disagree": 0, "too_close_to_tell": 1}, "mean_difference": 0.193, "mean_absolute_difference_as_percent_of_the_mean_size": 10.5, "mean_absolute_difference_in_changes_between_members_as_percent_of_their_mean_size": 7.8}, "CCSD(T) on a cluster against r²SCAN+rVV10": {"on_each_member's_sign": {"agree": 4, "disagree": 0}, "on_each_pair's_order": {"agree": 5, "disagree": 0, "too_close_to_tell": 1}, "mean_difference": 0.255, "mean_absolute_difference_as_percent_of_the_mean_size": 21.7, "mean_absolute_difference_in_changes_between_members_as_percent_of_their_mean_size": 48.3}}}, {"quantity": "the saddle's energy from the gas, in eV", "methods_and_checks": [{"for": ["CF₄", "CH₃F", "COF₂", "ClF₃", "FNO", "HCl", "HF", "H₂O"], "about": "Plane-wave PAW DFT on slabs in VASP 6.6.1, with no zero-point terms. A learned potential proposed the structures, r²SCAN+rVV10 converged them, and any other method is a single point on those. Where 17 saddles from the same search were set against experiments, mostly for small molecules on silicon and metals, r²SCAN+rVV10's energy from the gas was off by 0.38 eV on average (70% of their mean size), and too low in 16. Against seven measured activation energies of eliminations from silanes, halodisilanes and germanes in the gas, r²SCAN+rVV10 with zero-point terms was off by 0.18 eV on average (8%), and missed our mark on the changes between like reactions (0.28 eV off, or about 100% of their mean size). On those molecules ωB97M-V (7%) and CCSD(T) (5%) met our marks. The highest step of one atom's removal didn't predict the measured activation energies of eight whole etches of Si and SiO₂, and missed our mark. Three of those, all by halogens or their atoms, had a stage for which no path to a stable product was found, and the other five were off by 0.8 eV on average (about 80%). These checks, and any counts of repeated searches, are from calculations in our DFT code, another code. The quickest 26 of 28 steps that were searched afresh in both codes had the same sort of outcome, though in one a search found only a part of the path. Their r²SCAN+rVV10 barriers and other energies differed by a mean 0.018 eV (under 2%), and by at most 0.05 eV but for two reaction energies (0.13 and 0.28 eV), whose searches probably found different products. The other 2 weren't compared. RPBE has no dispersion term, so can put a state that dispersion binds, as it does a large adsorbed molecule, far too high. The methods' agreement is therefore also counted without it. A value “on a cluster” is a hybrid's on the slab, corrected to the named method on a cluster that is cut from it, and so isn't independent of that hybrid's."}, {"for": ["CHF₃"], "about": "Plane-wave PAW DFT on slabs in VASP 6.6.1, with no zero-point terms. A learned potential proposed the structures, r²SCAN+rVV10 converged them, and any other method is a single point on those. Where 17 saddles from the same search were set against experiments, mostly for small molecules on silicon and metals, r²SCAN+rVV10's energy from the gas was off by 0.38 eV on average (70% of their mean size), and too low in 16. Against seven measured activation energies of eliminations from silanes, halodisilanes and germanes in the gas, r²SCAN+rVV10 with zero-point terms was off by 0.18 eV on average (8%), and missed our mark on the changes between like reactions (0.28 eV off, or about 100% of their mean size). On those molecules ωB97M-V (7%) and CCSD(T) (5%) met our marks. The highest step of one atom's removal didn't predict the measured activation energies of eight whole etches of Si and SiO₂, and missed our mark. Three of those, all by halogens or their atoms, had a stage for which no path to a stable product was found, and the other five were off by 0.8 eV on average (about 80%). These checks, and any counts of repeated searches, are from calculations in our DFT code, another code. The quickest 26 of 28 steps that were searched afresh in both codes had the same sort of outcome, though in one a search found only a part of the path. Their r²SCAN+rVV10 barriers and other energies differed by a mean 0.018 eV (under 2%), and by at most 0.05 eV but for two reaction energies (0.13 and 0.28 eV), whose searches probably found different products. The other 2 weren't compared. RPBE has no dispersion term, so can put a state that dispersion binds, as it does a large adsorbed molecule, far too high. The methods' agreement is therefore also counted without it."}], "members": [{"member": "CF₄", "note": "Its own record lists a doubt.", "r²SCAN+rVV10": 3.91, "HSE06-D3(BJ)": 4.53, "rev-vdW-DF2": 4.13, "RPBE": 5.54, "ωB97M-V on a cluster": 4.3}, {"member": "CHF₃", "note": "No path was found."}, {"member": "CH₃F", "note": "Only a later part of the step has a saddle."}, {"member": "COF₂", "note": "Its own record lists a doubt.", "r²SCAN+rVV10": 2.16, "HSE06-D3(BJ)": 2.56, "rev-vdW-DF2": 2.39, "RPBE": 3.76, "ωB97M-V on a cluster": 2.44}, {"member": "ClF₃", "note": "Its own record lists a doubt. Its path starts after some of the surface's atoms have changed their bonds, whose barrier wasn't calculated.", "r²SCAN+rVV10": 1.29, "HSE06-D3(BJ)": 1.74, "rev-vdW-DF2": 1.44, "RPBE": 2.74, "ωB97M-V on a cluster": 1.67}, {"member": "FNO", "note": "Its own record lists a doubt.", "r²SCAN+rVV10": 0.7, "CCSD(T) on a cluster": 0.94, "HSE06-D3(BJ)": 1.07, "rev-vdW-DF2": 0.91, "RPBE": 1.85, "ωB97M-V on a cluster": 0.95}, {"member": "HCl", "note": "Its own record lists a doubt.", "r²SCAN+rVV10": 1.32, "CCSD(T) on a cluster": 1.73, "HSE06-D3(BJ)": 1.48, "rev-vdW-DF2": 1.36, "RPBE": 2.17, "ωB97M-V on a cluster": 1.58}, {"member": "HF", "note": "Its own record lists a doubt.", "r²SCAN+rVV10": 0.76, "CCSD(T) on a cluster": 1.12, "HSE06-D3(BJ)": 0.97, "rev-vdW-DF2": 0.8, "RPBE": 1.31, "ωB97M-V on a cluster": 0.98}, {"member": "H₂O", "note": "Its own record lists a doubt.", "r²SCAN+rVV10": 0.76, "CCSD(T) on a cluster": 1.07, "HSE06-D3(BJ)": 0.89, "rev-vdW-DF2": 0.77, "RPBE": 1.38, "ωB97M-V on a cluster": 0.93}], "agreement": {"margin": 0.03, "all methods but RPBE and ωB97M-V on a cluster and CCSD(T) on a cluster": {"on_each_member's_sign": {"agree": 7, "disagree": 0}, "on_each_pair's_order": {"agree": 17, "disagree": 2, "too_close_to_tell": 2}}, "all methods": {"on_each_member's_sign": {"agree": 7, "disagree": 0}, "on_each_pair's_order": {"agree": 17, "disagree": 3, "too_close_to_tell": 1}}, "HSE06-D3(BJ) against r²SCAN+rVV10": {"on_each_member's_sign": {"agree": 7, "disagree": 0}, "on_each_pair's_order": {"agree": 17, "disagree": 2, "too_close_to_tell": 2}, "mean_difference": 0.334, "mean_absolute_difference_as_percent_of_the_mean_size": 21.5, "mean_absolute_difference_in_changes_between_members_as_percent_of_their_mean_size": 17.2}, "rev-vdW-DF2 against r²SCAN+rVV10": {"on_each_member's_sign": {"agree": 7, "disagree": 0}, "on_each_pair's_order": {"agree": 17, "disagree": 2, "too_close_to_tell": 2}, "mean_difference": 0.129, "mean_absolute_difference_as_percent_of_the_mean_size": 8.3, "mean_absolute_difference_in_changes_between_members_as_percent_of_their_mean_size": 9.2}, "RPBE against r²SCAN+rVV10": {"on_each_member's_sign": {"agree": 7, "disagree": 0}, "on_each_pair's_order": {"agree": 17, "disagree": 2, "too_close_to_tell": 2}, "mean_difference": 1.12, "mean_absolute_difference_as_percent_of_the_mean_size": 72.0, "mean_absolute_difference_in_changes_between_members_as_percent_of_their_mean_size": 44.6}, "ωB97M-V on a cluster against r²SCAN+rVV10": {"on_each_member's_sign": {"agree": 7, "disagree": 0}, "on_each_pair's_order": {"agree": 17, "disagree": 0, "too_close_to_tell": 4}, "mean_difference": 0.279, "mean_absolute_difference_as_percent_of_the_mean_size": 17.9, "mean_absolute_difference_in_changes_between_members_as_percent_of_their_mean_size": 7.8}, "CCSD(T) on a cluster against r²SCAN+rVV10": {"on_each_member's_sign": {"agree": 4, "disagree": 0}, "on_each_pair's_order": {"agree": 5, "disagree": 0, "too_close_to_tell": 1}, "mean_difference": 0.33, "mean_absolute_difference_as_percent_of_the_mean_size": 37.3, "mean_absolute_difference_in_changes_between_members_as_percent_of_their_mean_size": 30.1}}}, {"quantity": "the adsorption energy, in eV", "methods_and_checks": ["Plane-wave PAW DFT on slabs in VASP 6.6.1, with no zero-point terms. A learned potential proposed the structures, r²SCAN+rVV10 converged them, and any other method is a single point on those. Where 17 saddles from the same search were set against experiments, mostly for small molecules on silicon and metals, r²SCAN+rVV10's energy from the gas was off by 0.38 eV on average (70% of their mean size), and too low in 16. Against seven measured activation energies of eliminations from silanes, halodisilanes and germanes in the gas, r²SCAN+rVV10 with zero-point terms was off by 0.18 eV on average (8%), and missed our mark on the changes between like reactions (0.28 eV off, or about 100% of their mean size). On those molecules ωB97M-V (7%) and CCSD(T) (5%) met our marks. The highest step of one atom's removal didn't predict the measured activation energies of eight whole etches of Si and SiO₂, and missed our mark. Three of those, all by halogens or their atoms, had a stage for which no path to a stable product was found, and the other five were off by 0.8 eV on average (about 80%). These checks, and any counts of repeated searches, are from calculations in our DFT code, another code. The quickest 26 of 28 steps that were searched afresh in both codes had the same sort of outcome, though in one a search found only a part of the path. Their r²SCAN+rVV10 barriers and other energies differed by a mean 0.018 eV (under 2%), and by at most 0.05 eV but for two reaction energies (0.13 and 0.28 eV), whose searches probably found different products. The other 2 weren't compared. RPBE has no dispersion term, so can put a state that dispersion binds, as it does a large adsorbed molecule, far too high. The methods' agreement is therefore also counted without it. A value “on a cluster” is a hybrid's on the slab, corrected to the named method on a cluster that is cut from it, and so isn't independent of that hybrid's."], "members": [{"member": "CF₄", "note": "Its own record lists a doubt.", "r²SCAN+rVV10": -0.22, "HSE06-D3(BJ)": -0.13, "rev-vdW-DF2": -0.15, "RPBE": 0.11, "ωB97M-V on a cluster": -0.13}, {"member": "CH₃F", "note": "Its own record lists a doubt. Its path starts with one bond already parted, for which no saddle was located.", "r²SCAN+rVV10": -0.29, "CCSD(T) on a cluster": -0.21, "HSE06-D3(BJ)": -0.21, "rev-vdW-DF2": -0.23, "RPBE": 0.04, "ωB97M-V on a cluster": -0.21}, {"member": "COF₂", "note": "Its own record lists a doubt.", "r²SCAN+rVV10": -0.3, "HSE06-D3(BJ)": -0.22, "rev-vdW-DF2": -0.22, "RPBE": 0.11, "ωB97M-V on a cluster": -0.22}, {"member": "ClF₃", "note": "Its own record lists a doubt. Its path starts after some of the surface's atoms have changed their bonds, whose barrier wasn't calculated.", "r²SCAN+rVV10": -0.3, "HSE06-D3(BJ)": -0.19, "rev-vdW-DF2": -0.21, "RPBE": 0.2, "ωB97M-V on a cluster": -0.18}, {"member": "FNO", "note": "Its own record lists a doubt.", "r²SCAN+rVV10": -0.27, "CCSD(T) on a cluster": -0.15, "HSE06-D3(BJ)": -0.15, "rev-vdW-DF2": -0.19, "RPBE": 0.09, "ωB97M-V on a cluster": -0.14}, {"member": "HCl", "note": "Its own record lists a doubt.", "r²SCAN+rVV10": -0.22, "CCSD(T) on a cluster": -0.2, "HSE06-D3(BJ)": -0.21, "rev-vdW-DF2": -0.18, "RPBE": 0.08, "ωB97M-V on a cluster": -0.2}, {"member": "HF", "note": "Its own record lists a doubt.", "r²SCAN+rVV10": -0.32, "CCSD(T) on a cluster": -0.23, "HSE06-D3(BJ)": -0.24, "rev-vdW-DF2": -0.24, "RPBE": -0.01, "ωB97M-V on a cluster": -0.24}, {"member": "H₂O", "note": "Its own record lists a doubt.", "r²SCAN+rVV10": -0.35, "CCSD(T) on a cluster": -0.27, "HSE06-D3(BJ)": -0.28, "rev-vdW-DF2": -0.28, "RPBE": 0.01, "ωB97M-V on a cluster": -0.28}], "agreement": {"margin": 0.03, "all methods but RPBE and ωB97M-V on a cluster and CCSD(T) on a cluster": {"on_each_member's_sign": {"agree": 8, "disagree": 0}, "on_each_pair's_order": {"agree": 11, "disagree": 1, "too_close_to_tell": 16}}, "all methods": {"on_each_member's_sign": {"agree": 0, "disagree": 6, "too_close_to_tell": 2}, "on_each_pair's_order": {"agree": 8, "disagree": 4, "too_close_to_tell": 16}}, "HSE06-D3(BJ) against r²SCAN+rVV10": {"on_each_member's_sign": {"agree": 8, "disagree": 0}, "on_each_pair's_order": {"agree": 11, "disagree": 1, "too_close_to_tell": 16}, "mean_difference": 0.08, "mean_absolute_difference_as_percent_of_the_mean_size": 28.2, "mean_absolute_difference_in_changes_between_members_as_percent_of_their_mean_size": 66.2}, "rev-vdW-DF2 against r²SCAN+rVV10": {"on_each_member's_sign": {"agree": 8, "disagree": 0}, "on_each_pair's_order": {"agree": 15, "disagree": 0, "too_close_to_tell": 13}, "mean_difference": 0.0712, "mean_absolute_difference_as_percent_of_the_mean_size": 25.1, "mean_absolute_difference_in_changes_between_members_as_percent_of_their_mean_size": 32.5}, "RPBE against r²SCAN+rVV10": {"on_each_member's_sign": {"agree": 0, "disagree": 6, "too_close_to_tell": 2}, "on_each_pair's_order": {"agree": 10, "disagree": 2, "too_close_to_tell": 16}, "mean_difference": 0.362, "mean_absolute_difference_as_percent_of_the_mean_size": 127.8, "mean_absolute_difference_in_changes_between_members_as_percent_of_their_mean_size": 133.8}, "ωB97M-V on a cluster against r²SCAN+rVV10": {"on_each_member's_sign": {"agree": 8, "disagree": 0}, "on_each_pair's_order": {"agree": 12, "disagree": 1, "too_close_to_tell": 15}, "mean_difference": 0.0837, "mean_absolute_difference_as_percent_of_the_mean_size": 29.5, "mean_absolute_difference_in_changes_between_members_as_percent_of_their_mean_size": 69.5}, "CCSD(T) on a cluster against r²SCAN+rVV10": {"on_each_member's_sign": {"agree": 5, "disagree": 0}, "on_each_pair's_order": {"agree": 4, "disagree": 1, "too_close_to_tell": 5}, "mean_difference": 0.078, "mean_absolute_difference_as_percent_of_the_mean_size": 26.9, "mean_absolute_difference_in_changes_between_members_as_percent_of_their_mean_size": 67.7}}}, {"quantity": "the reaction energy, in eV", "methods_and_checks": [{"for": ["CF₄", "CH₃F", "COF₂", "ClF₃", "FNO", "HCl", "HF", "H₂O"], "about": "Plane-wave PAW DFT on slabs in VASP 6.6.1, with no zero-point terms. A learned potential proposed the structures, r²SCAN+rVV10 converged them, and any other method is a single point on those. Where 17 saddles from the same search were set against experiments, mostly for small molecules on silicon and metals, r²SCAN+rVV10's energy from the gas was off by 0.38 eV on average (70% of their mean size), and too low in 16. Against seven measured activation energies of eliminations from silanes, halodisilanes and germanes in the gas, r²SCAN+rVV10 with zero-point terms was off by 0.18 eV on average (8%), and missed our mark on the changes between like reactions (0.28 eV off, or about 100% of their mean size). On those molecules ωB97M-V (7%) and CCSD(T) (5%) met our marks. The highest step of one atom's removal didn't predict the measured activation energies of eight whole etches of Si and SiO₂, and missed our mark. Three of those, all by halogens or their atoms, had a stage for which no path to a stable product was found, and the other five were off by 0.8 eV on average (about 80%). These checks, and any counts of repeated searches, are from calculations in our DFT code, another code. The quickest 26 of 28 steps that were searched afresh in both codes had the same sort of outcome, though in one a search found only a part of the path. Their r²SCAN+rVV10 barriers and other energies differed by a mean 0.018 eV (under 2%), and by at most 0.05 eV but for two reaction energies (0.13 and 0.28 eV), whose searches probably found different products. The other 2 weren't compared. RPBE has no dispersion term, so can put a state that dispersion binds, as it does a large adsorbed molecule, far too high. The methods' agreement is therefore also counted without it. A value “on a cluster” is a hybrid's on the slab, corrected to the named method on a cluster that is cut from it, and so isn't independent of that hybrid's."}, {"for": ["CHF₃"], "about": "Plane-wave PAW DFT on slabs in VASP 6.6.1, with no zero-point terms. A learned potential proposed the structures, r²SCAN+rVV10 converged them, and any other method is a single point on those. Where 17 saddles from the same search were set against experiments, mostly for small molecules on silicon and metals, r²SCAN+rVV10's energy from the gas was off by 0.38 eV on average (70% of their mean size), and too low in 16. Against seven measured activation energies of eliminations from silanes, halodisilanes and germanes in the gas, r²SCAN+rVV10 with zero-point terms was off by 0.18 eV on average (8%), and missed our mark on the changes between like reactions (0.28 eV off, or about 100% of their mean size). On those molecules ωB97M-V (7%) and CCSD(T) (5%) met our marks. The highest step of one atom's removal didn't predict the measured activation energies of eight whole etches of Si and SiO₂, and missed our mark. Three of those, all by halogens or their atoms, had a stage for which no path to a stable product was found, and the other five were off by 0.8 eV on average (about 80%). These checks, and any counts of repeated searches, are from calculations in our DFT code, another code. The quickest 26 of 28 steps that were searched afresh in both codes had the same sort of outcome, though in one a search found only a part of the path. Their r²SCAN+rVV10 barriers and other energies differed by a mean 0.018 eV (under 2%), and by at most 0.05 eV but for two reaction energies (0.13 and 0.28 eV), whose searches probably found different products. The other 2 weren't compared. RPBE has no dispersion term, so can put a state that dispersion binds, as it does a large adsorbed molecule, far too high. The methods' agreement is therefore also counted without it."}], "members": [{"member": "CF₄", "note": "Its own record lists a doubt.", "r²SCAN+rVV10": 0.11, "HSE06-D3(BJ)": 0.23, "rev-vdW-DF2": 0.05, "RPBE": -0.03, "ωB97M-V on a cluster": 0.2}, {"member": "CHF₃", "note": "Its own record lists a doubt.", "r²SCAN+rVV10": 0.07, "HSE06-D3(BJ)": 0.15, "rev-vdW-DF2": 0.0, "RPBE": -0.13}, {"member": "CH₃F", "note": "Its own record lists a doubt.", "CCSD(T) on a cluster": -0.17, "HSE06-D3(BJ)": -0.13, "rev-vdW-DF2": -0.23, "RPBE": -0.49, "ωB97M-V on a cluster": -0.11}, {"member": "COF₂", "note": "Its own record lists a doubt.", "r²SCAN+rVV10": -0.22, "HSE06-D3(BJ)": -0.19, "rev-vdW-DF2": -0.28, "RPBE": -0.47, "ωB97M-V on a cluster": -0.17}, {"member": "ClF₃", "note": "Its own record lists a doubt. Its path starts after some of the surface's atoms have changed their bonds, whose barrier wasn't calculated. It's to the lowest product found. The path's own is +0.01 eV in r²SCAN+rVV10. r²SCAN+rVV10 chose that product, and in RPBE the record's other one is lower.", "r²SCAN+rVV10": -0.26, "rev-vdW-DF2": -0.26}, {"member": "FNO", "note": "Its own record lists a doubt.", "r²SCAN+rVV10": -0.11, "CCSD(T) on a cluster": -0.13, "HSE06-D3(BJ)": -0.07, "rev-vdW-DF2": -0.21, "RPBE": -0.55, "ωB97M-V on a cluster": -0.01}, {"member": "HCl", "note": "Its own record lists a doubt.", "r²SCAN+rVV10": 0.46, "CCSD(T) on a cluster": 0.48, "HSE06-D3(BJ)": 0.38, "rev-vdW-DF2": 0.3, "RPBE": -0.25, "ωB97M-V on a cluster": 0.42}, {"member": "HF", "note": "Its own record lists a doubt.", "r²SCAN+rVV10": -0.09, "CCSD(T) on a cluster": -0.11, "HSE06-D3(BJ)": -0.1, "rev-vdW-DF2": -0.19, "RPBE": -0.73, "ωB97M-V on a cluster": -0.11}, {"member": "H₂O", "note": "Its own record lists a doubt.", "r²SCAN+rVV10": 0.25, "CCSD(T) on a cluster": 0.25, "HSE06-D3(BJ)": 0.21, "rev-vdW-DF2": 0.14, "RPBE": -0.37, "ωB97M-V on a cluster": 0.21}]}]}